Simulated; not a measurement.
{"formula": "TlTi2Br6", "space_group": "C2/m", "property": "magnetic ordering temperature, exchange couplings and magnons", "method": {"name": "r²SCAN+U+rVV10 (U = 1.4 eV on Ti) fit to collinear orders' energies, with a classical Monte Carlo", "program": "The DFT code and UppASD 6.0.2", "known_error": "On oxides and fluorides with a U it was mostly too low, and came within a quarter of the measured ordering temperature for 7 of 9 in our first test but only 1 of 11 in a second, where it gave 0.1 to 2 times the measured one, and it was far too high for a ferromagnetic iodide."}, "notes": ["These values belong to the calculated collinear order, which may well not be the real one, and another order would have others.", "The couplings are from the energies of collinear orders, with the relaxed crystal held. 14 runs were made, in cells of up to 18 atoms. The k-meshes have 30 to 60 points.", "The Curie–Weiss temperature is much rougher than an ordering temperature, and can have the wrong sign where couplings compete.", "A coupling's neighbours are the number of such pairs that an atom of its first site has, on average.", "With the same couplings, quantum spins S would have mean-field and Curie–Weiss temperatures (S + 1)/S times as large as these classical ones.", "With a U the couplings and magnons may still be too strong. Classical spins order too low, which can hide that in the temperature.", "The values leave out spin–orbit coupling.", "The remaining notes are on the crystal's structure and ground state.", "In our tests on five chlorides and bromides, the gap in r²SCAN with a U was up to 1.5 eV too narrow.", "r²SCAN+U+rVV10 can choose the wrong magnetic order, or give one to a crystal that really has none.", "With a U, an order of the d orbitals can distort a crystal far more than it really does."], "caution": "Some of these results are doubtful; see the notes after them.", "values": {"curie_temperature_K": null, "mean_field_temperature_K": null, "curie_weiss_temperature_K": 422, "model_keeps_the_order": true, "magnon_bandwidth_meV": null, "mean_spins_with_what_they_induce_μB": {"Ti": 1.5}, "chief_couplings": [{"pair": "Ti–Ti", "distance_Å": 3.64, "neighbours": 1, "J_meV": 107.0}, {"pair": "Ti–Ti", "distance_Å": 3.99, "neighbours": 2, "J_meV": 9.4}, {"pair": "Ti–Ti", "distance_Å": 6.67, "neighbours": 4, "J_meV": -4.2}]}, "structure": {"cell": {"a": 6.79, "b": 11.472, "c": 7.412, "beta": 90.59}, "sites": [["Tl", "2a", 0, 0, 0], ["Ti", "4h", 0, 0.3416, 0.5], ["Br", "4i", 0.3735, 0, 0.7236], ["Br", "8j", 0.1724, 0.1767, 0.3029]], "relaxed_in": "r²SCAN+U+rVV10 (U = 1.4 eV on Ti)", "starting_structure": "a calculated one from the Alexandria database"}, "ground_state": {"method": "r²SCAN+U+rVV10", "program": "dft", "energy_above_hull_meV_per_atom": 32, "magnetic_order": "ferromagnetic", "kind_of_order_is_decided_in_this_method": false}, "notes_on_the_results": {"notes": ["They are fitted to E = −Σ J e·e over pairs of unit vectors, so a positive J favours parallel spins. There are 5 couplings, out to 7.4 Å, which take in those of longer bonds. Of the couplings, 2 are too small to tell from none, and taken as none. The fit misses the energies by 5.8 meV per spin, where those energies span 130 meV per spin. So large a misfit could hide weak couplings that matter, so the results are rough.", "All of one atom's couplings add up to: Ti +109 meV.", "This order isn't quite stable in the model, but cooling it in UppASD finds nothing that is lower by a thousandth of its energy.", "In a classical Monte Carlo (UppASD) it is disordered even at a twenty-fifth of the 422 K of mean field, so no ordering temperature or magnons are given.", "The remaining notes are on the crystal's structure and ground state.", "The crystal's relaxation began in space group P-31m with 9 atoms in the primitive cell, and didn't keep that symmetry.", "The magnetic order is undecided, since the lowest states are too close to rank with confidence."]}, "run_times": {"this_property": ["r²SCAN+U+rVV10 single point, 12 runs (18 atoms, spin-polarised): from 6 s to 26 s (both of those: 36 k-points) on 16 vCPUs, summing to 2.9 min.", "r²SCAN+U+rVV10 single point, 2 runs (9 atoms, 60 k-points, spin-polarised): 17 to 61 s each on 4 vCPUs (Intel Xeon).", "UppASD, classical Heisenberg Monte Carlo temperature scan with the model's ground state and spin waves (2 spins and 7 couplings per cell, supercells of some thousands of spins): 8 s on 16 vCPUs (AMD EPYC).", "Together these used 54 vCPU-minutes."]}}